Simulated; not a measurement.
{"formula": "Ti6CO3N2", "space_group": "C2/m", "property": "surface energy and work function", "of": {"face": "(1 0 0)", "termination": "Ti, with TiON at 0.11 Å beneath it as cut"}, "method": {"name": "r²SCAN on a slab", "program": "dft", "known_error": "In our r²SCAN tests, work functions were 0.2 eV too low on average and up to 0.7 (37 faces of 16 crystals), and five elements' mean surface energies within 21% of measurement; compounds' are untested."}, "notes": ["The surface stress is rough: in our test on one face of a metal, it went from 0.8 to 1.9 N/m with the mesh and the thickness.", "The cut breaks 10.9 Ti–N (2.06 Å) and 10.9 Ti–O (2.22 Å) bonds per nm², for the two new faces together.", "The slab is bare and stoichiometric. A learned potential (PET-OMat) chose its cut and starting positions, from which r²SCAN relaxed it. A reconstruction may have been missed, and no other thickness was tried."], "values": {"surface_energy_J_per_m2": 1.5, "work_function_eV": 2.18, "tensile_surface_stress_averaged_over_directions_N_per_m": 4.6, "outer_atoms_move_out_from_slab_middle_A": {"Ti": -0.22}}, "structure": {"cell": {"a": 13.225, "b": 3.011, "c": 6.075, "beta": 103.93}, "sites": [["Ti", "4i", 0.1603, 0, 0.0972], ["Ti", "4i", 0.1731, 0, 0.567], ["Ti", "4i", 0.4949, 0, 0.7634], ["C", "2a", 0, 0, 0], ["O", "2c", 0, 0, 0.5], ["O", "4i", 0.3332, 0, 0.168], ["N", "4i", 0.3336, 0, 0.6675]], "relaxed_in": "r²SCAN", "starting_structure": "a calculated one from the Alexandria database", "slab": {"atoms": 24, "thickness_A": 12.8, "surface_cell": {"a": 3.01, "b": 6.07, "gamma": 90.0}}}, "ground_state": {"method": "r²SCAN", "program": "dft", "energy_above_hull_meV_per_atom": 25, "magnetic_order": "none"}, "run_times": {"this_property": ["The learned potential PET-OMat, first guess at the structure, which DFT may not use (12 atoms): 8 s on 4 vCPUs (Intel Xeon).", "The learned potential PET-OMat, screening and relaxations of candidate slabs, 3 runs (at most 112 atoms): from 47 s (1 face) to 3.7 min (16 faces) on 16 vCPUs (AMD EPYC), summing to 6.2 min.", "r²SCAN relaxation in a fixed cell, 4 runs (cell with vacuum): from 83 s (24 atoms, 72 k-points, 6 steps) to 23 min (72 atoms, 30 k-points, 8 steps) on 16 vCPUs, summing to 40 min.", "r²SCAN single point, 8 runs: from 37 s (24 atoms, 162 k-points, cell with vacuum) to 3.5 min (72 atoms, 63 k-points, cell with vacuum) on 16 vCPUs, summing to 13 min.", "Together these used 16 vCPU-hours.", "These runs were for 4 cuts of its faces together."]}}